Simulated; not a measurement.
{"material": "Two layers of MgBr₂, parallel", "series": ["One layer on MgBr₂, parallel, on a common lattice: the upper layer changes", "MgBr₂ on one layer, parallel, on a common lattice: the lower layer changes", "Bilayers of one compound, octahedral (T), with a centre of inversion: the compound changes"], "method": "Plane-wave PAW DFT in VASP, with static nuclei and a dipole correction, for a free-standing stack. It's relaxed in r²SCAN+rVV10 at 380 eV and 12×12 k-points, and again in each of rev-vdW-DF2, optB86b-vdW and LDA, on that method's own lattice. The lattice is the lone layer's. HSE06-D3(BJ) gives single points on the r²SCAN+rVV10 structures, at 350 eV and 9×9 k-points. Levels are generalised Kohn–Sham ones, on the mesh and the lines of symmetry, or for HSE06 on its mesh and at the main method's edges and valleys. Spin–orbit coupling is left out unless it's named, and starts with spin were tried in r²SCAN+rVV10. Each layer's type of structure is assumed, and it may never have been made in that form. The whole upper layer is shifted along the cell's long diagonal, and at each shift only its mean place in the plane is held. Each stacking keeps its symmetry, which in the hollows is threefold. Barriers and stresses are read from a Fourier series through those energies and slopes. Real bilayers switch by moving their walls, so the barrier gives no coercive field. The FFT grids are set by hand, so that compared runs share them, and VASP warns wherever one is under its accurate size.", "definitions": "In the eclipsed stacking the facing anions lie over each other, and the hollow ones are a third and two thirds of the cell's long diagonal from it. A stacking's letters are its planes' sites from the bottom, with capitals for the anions and a space between layers. Two layers are parallel if the sites run the same way from the first plane of each to its second. The binding energy is against the layers alone on the same lattice, per area of one interface, and a spacing is between the facing planes of atoms.", "known_errors": ["Against measurements, r²SCAN+rVV10's mean absolute error, as a share of their mean, is 16% for the steps of BN's and four dichalcogenides' parallel stacks of 2 to 6 layers (chiefly Wang et al., arXiv:2108.07659, and Cao et al., arXiv:2407.20303; 14 values, mostly too low; 18% in changes between like cases, with 13 of 16 the right way; mark met); 2.8% for a BN bilayer's steps up to 1.7 GPa (arXiv:2609.30491; 5 values, mostly too high; 13% in changes between like cases, with 10 of 10 the right way; mark met); 6% for the splittings at K between the layers of WSe₂ (2 values; 36% in changes between like cases, with 1 of 1 the right way; mark met); 7% for bilayers' shear modes (10 values, mostly too low; 29% in changes between like cases, with 4 of 4 the right way; mark met); 6% for their breathing modes (7 values, mostly too low; 48% in changes between like cases, with 5 of 5 the right way; mark met); 51% for a shear wall's width in WS₂ (Weston et al., arXiv:1911.12664, who don't define it; 1 value, too high; mark missed); 0.3% for hexagonal layers' lattice constants, against their bulk crystals' (11 values, mostly too high; 2.2% in changes between like cases, with 53 of 53 the right way; mark met); 1.6% for the distances between layers' middles, against their bulk crystals' (13 values, mostly too high; 3.4% in changes between like cases, with 67 of 67 the right way; mark met). The marks are our own, and were set beforehand.", "Barriers and binding energies weren't checked against measurements. In an early sample of these bilayers, the bridge's energy differs from the RPA's by 6% (40 cases, and 30% at worst) in r²SCAN+rVV10, and by 77% (40 cases, mostly above, and 124% at worst) in HSE06-D3(BJ). Neither the RPA nor HSE06-D3(BJ) has its own spacings, on which that energy depends steeply.", "The LDA has no long-range dispersion. Its binding energies in an early sample of bilayers differ from r²SCAN+rVV10's by 34% (144 cases, mostly below, and 50% at worst).", "In an early sample, Quantum ESPRESSO differs from VASP by 7% (47 cases, mostly below, and at worst −9.9 against +1.9 mV) in the step, and 11% (56 cases, mostly below, and 18% at worst) in the bridge's energy. Each such percentage is the sum of the differences' sizes over the sum of the values'. A later case can differ by more than the sample's worst.", "A Janus layer's own step differs between the codes through Quantum ESPRESSO's potentials, which were made for PBE. In one MoSSe layer its step is 11% under VASP's with PseudoDojo's and 5% over with SG15's, while harder potentials move VASP's by under 2%.", "Band edges and gaps weren't checked against measurements. These methods' gaps, HSE06's included, are usually under a free layer's quasiparticle gap."], "layers_from_the_bottom": [{"layer": "MgBr₂", "structure": "octahedral (T)", "r²SCAN+rVV10": {"own_lattice_constant_A": 3.821, "strain_percent": 0.0, "size_of_its_own_step_V": 0.0}}], "symmetry": "The pair has a centre of inversion at every shift, so no stacking has a dipole, and it isn't a sliding ferroelectric.", "lattice_constant_A": {"r²SCAN+rVV10": 3.821, "rev-vdW-DF2": 3.833, "optB86b-vdW": 3.826, "LDA": 3.756}, "binding_energy_in_the_lower_hollow_meV_per_A2": {"r²SCAN+rVV10": 11.03, "LDA": 7.01}, "stackings": {"first hollow": {"sites": "AbC AbC", "spacing_A": {"r²SCAN+rVV10": 3.295, "rev-vdW-DF2": 3.245, "optB86b-vdW": 3.247, "LDA": 3.13}, "upward_force_left_on_the_upper_layer_eV_per_A_per_cell": {"HSE06-D3(BJ)": -0.044}, "shear_mode_of_rigid_layers_per_cm": {"r²SCAN+rVV10": 14.7, "rev-vdW-DF2": 15.0, "optB86b-vdW": 15.2, "LDA": 15.2}, "breathing_mode_of_rigid_layers_per_cm": {"r²SCAN+rVV10": 30.6, "rev-vdW-DF2": 31.4, "optB86b-vdW": 31.7, "LDA": 31.5}, "gap_eV": {"r²SCAN+rVV10": 5.52, "rev-vdW-DF2": 4.542, "rev-vdW-DF2 with spin–orbit coupling": 4.364, "optB86b-vdW": 4.61, "LDA": 4.589, "HSE06": 5.916}, "valence_and_conduction_edges_against_the_vacuum_above_eV": {"r²SCAN+rVV10": [-7.723, -2.203], "rev-vdW-DF2": [-7.488, -2.946], "rev-vdW-DF2 with spin–orbit coupling": [-7.308, -2.945], "optB86b-vdW": [-7.444, -2.834], "LDA": [-7.422, -2.834], "HSE06": [-8.162, -2.246]}, "their_places": {"r²SCAN+rVV10": ["Γ, with 50% and 50% on the layers from the bottom", "Γ, with 50% and 50% on the layers from the bottom"], "rev-vdW-DF2 with spin–orbit coupling": ["Γ, with 50% and 50% on the layers from the bottom", "Γ, with 50% and 50% on the layers from the bottom"], "HSE06": ["Γ, with 50% and 50% on the layers from the bottom", "Γ, with 50% and 50% on the layers from the bottom"]}}, "second hollow": {"sites": "AbC BcA", "energy_over_the_first_hollow_meV_per_cell": {"r²SCAN+rVV10": 0.92, "LDA": 1.77, "HSE06-D3(BJ)": 2.45}, "spacing_A": {"r²SCAN+rVV10": 3.311, "rev-vdW-DF2": 3.275, "optB86b-vdW": 3.27, "LDA": 3.151}, "upward_force_left_on_the_upper_layer_eV_per_A_per_cell": {"HSE06-D3(BJ)": -0.041}, "shear_mode_of_rigid_layers_per_cm": {"r²SCAN+rVV10": 14.1, "rev-vdW-DF2": 13.9, "optB86b-vdW": 14.2, "LDA": 14.4}, "breathing_mode_of_rigid_layers_per_cm": {"r²SCAN+rVV10": 30.7, "rev-vdW-DF2": 31.2, "optB86b-vdW": 31.8, "LDA": 31.8}, "note_on_the_edges": "In r²SCAN+rVV10 the conduction edge is a shallow state at Γ, which may reach far into the vacuum and so depend on its width.", "gap_eV": {"r²SCAN+rVV10": 5.524, "rev-vdW-DF2": 4.543, "rev-vdW-DF2 with spin–orbit coupling": 4.364, "optB86b-vdW": 4.61, "LDA": 4.588, "HSE06": 5.917}, "valence_and_conduction_edges_against_the_vacuum_above_eV": {"r²SCAN+rVV10": [-7.721, -2.197], "rev-vdW-DF2": [-7.486, -2.943], "rev-vdW-DF2 with spin–orbit coupling": [-7.305, -2.942], "optB86b-vdW": [-7.441, -2.831], "LDA": [-7.416, -2.828], "HSE06": [-8.159, -2.243]}, "their_places": {"r²SCAN+rVV10": ["Γ, with 50% and 50% on the layers from the bottom", "Γ, with 50% and 50% on the layers from the bottom"], "rev-vdW-DF2 with spin–orbit coupling": ["Γ, with 50% and 50% on the layers from the bottom", "Γ, with 50% and 50% on the layers from the bottom"], "HSE06": ["Γ, with 50% and 50% on the layers from the bottom", "Γ, with 50% and 50% on the layers from the bottom"]}}, "bridge": {"sites": "midway between the hollows", "energy_over_the_first_hollow_meV_per_cell": {"r²SCAN+rVV10": 11.22, "LDA": 11.07, "HSE06-D3(BJ)": 14.82}, "spacing_A": {"r²SCAN+rVV10": 3.413, "LDA": 3.26}, "upward_force_left_on_the_upper_layer_eV_per_A_per_cell": {"HSE06-D3(BJ)": -0.043}}, "eclipsed": {"sites": "AbC CaB", "energy_over_the_first_hollow_meV_per_cell": {"r²SCAN+rVV10": 51.21, "LDA": 42.07, "HSE06-D3(BJ)": 68.34}, "spacing_A": {"r²SCAN+rVV10": 3.905, "rev-vdW-DF2": 3.825, "optB86b-vdW": 3.811, "LDA": 3.755}, "upward_force_left_on_the_upper_layer_eV_per_A_per_cell": {"HSE06-D3(BJ)": -0.044}}}, "sliding_between_the_hollows": {"methods_agree_on_the_lower_hollow": "yes", "barrier_from_the_lower_hollow_meV_per_cell": {"r²SCAN+rVV10": 11.23, "LDA": 11.08}, "barrier_from_the_lower_hollow_meV_per_A2": {"r²SCAN+rVV10": 0.888, "LDA": 0.907}, "barrier_from_the_higher_hollow_meV_per_cell": {"r²SCAN+rVV10": 10.31, "LDA": 9.31}, "largest_shear_stress_out_of_the_lower_hollow_MPa": {"r²SCAN+rVV10": 203.0, "LDA": 210.0}}, "r²SCAN+rVV10_along_the_long_diagonal": {"shift_from_the_eclipsed_stacking_A": [0.0, 1.103, 2.206, 2.757, 3.309, 3.86, 4.412, 5.515], "energy_meV_per_cell": [51.21, 32.63, 0.0, 6.42, 11.22, 6.99, 0.92, 32.72], "spacing_A": [3.905, 3.638, 3.295, 3.349, 3.413, 3.36, 3.311, 3.642]}, "r²SCAN+rVV10_structure_in_the_first_hollow": {"cell_A": [[3.3088, -1.9103, 0.0], [3.3088, 1.9103, 0.0], [0.0, 0.0, 24.0]], "fractional_positions": {"Br": "0.0000 0.0000 0.3064; 0.6667 0.6667 0.4314; 0.0000 0.0000 0.5686; 0.6667 0.6667 0.6936", "Mg": "0.3333 0.3333 0.3689; 0.3333 0.3333 0.6311"}}, "run_times": ["r²SCAN+rVV10 relaxation in VASP, 6 runs (3 to 6 atoms): 42 to 239 s each on 8 vCPUs (AMD EPYC).", "r²SCAN+rVV10 relaxation in VASP, 6 runs (6 atoms): 161 to 364 s each on 16 vCPUs (AMD EPYC, Intel Xeon).", "r²SCAN+rVV10 single point and bands in VASP, 2 runs (6 atoms): 102 to 118 s each on 16 vCPUs (Intel Xeon).", "r²SCAN+rVV10 single points in VASP, 2 runs (6 atoms): 375 to 581 s each on 8 vCPUs (AMD EPYC).", "rev-vdW-DF2 relaxation in VASP, 10 runs (3 to 6 atoms): 24 to 337 s each on 8 vCPUs (AMD EPYC, Intel Xeon).", "rev-vdW-DF2 single point and bands in VASP, 2 runs (6 atoms): 84 s each on 8 vCPUs (AMD EPYC).", "rev-vdW-DF2 single point and bands with spin–orbit coupling in VASP, 2 runs (6 atoms): 140 to 231 s each on 16 vCPUs (AMD EPYC).", "rev-vdW-DF2 single points in VASP, 2 runs (6 atoms): 164 to 206 s each on 8 vCPUs (AMD EPYC, Intel Xeon).", "optB86b-vdW relaxation in VASP, 10 runs (3 to 6 atoms): 30 to 244 s each on 8 vCPUs (AMD EPYC, Intel Xeon).", "optB86b-vdW single point and bands in VASP, 2 runs (6 atoms): 58 to 65 s each on 8 vCPUs (AMD EPYC, Intel Xeon).", "optB86b-vdW single points in VASP, 2 runs (6 atoms): 142 to 191 s each on 8 vCPUs (AMD EPYC, Intel Xeon).", "LDA relaxation in VASP, 10 runs (3 to 6 atoms): 27 to 246 s each on 8 vCPUs (AMD EPYC, Intel Xeon).", "LDA single point and bands in VASP, 2 runs (6 atoms): 65 to 95 s each on 8 vCPUs (AMD EPYC).", "LDA single points in VASP, 2 runs (6 atoms): 135 s each on 8 vCPUs (AMD EPYC).", "HSE06-D3(BJ) single point in VASP, 4 runs (6 atoms): 437 to 624 s each on 32 vCPUs (AMD EPYC).", "r²SCAN+rVV10 single points with spin in VASP, 2 runs (6 atoms): 266 to 269 s each on 8 vCPUs (AMD EPYC).", "r²SCAN+rVV10 single points of the layers, together and alone, in VASP, 2 runs (6 atoms): 145 to 164 s each on 8 vCPUs (AMD EPYC, Intel Xeon)."]}